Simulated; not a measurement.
{"formula": "LiBa3NbO6", "space_group": "R-3c", "property": "refractive index and optical absorption", "method": {"name": "r²SCAN by independent particles, moved to HSE06's gap, without excitons, local fields, phonons or spin–orbit coupling", "program": "dft", "known_error": "In our tests on 54 crystals with direct gaps over 1.2 eV, it missed the refractive index measured below the gap by 3% on average, while Abbe numbers were about a quarter too high, and absorption near the edge was often only half the measured."}, "notes": ["The onsets share the error of HSE06's gap. In our tests on 35 oxides of early transition metals to which it gave over 4 eV, HSE06's gap was always wider than the measured one, mostly an edge of absorption, by 1.0 eV on average.", "Coordinates of k are in the reciprocal axes of the conventional cell.", "The remaining notes are on the crystal's structure and ground state.", "In a wide-gap oxide of Ti, V, Nb, Ta, Mo or W, the gap in r²SCAN is typically 0 to 15% below the measured edge of absorption, by our tests."], "values": {"refractive_index_at_long_wavelengths": 1.99, "electronic_permittivity": 3.98, "refractive_index_at_589_nm": 2.04, "birefringence_at_long_wavelengths": 0.001, "birefringence_at_589_nm": 0.002, "abbe_number": 30, "onset_of_direct_absorption_at_1_per_μm_eV": 4.73, "onset_above_band_gap_eV": 0.16, "onset_of_direct_absorption_at_10_per_μm_eV": 5.19, "direct_absorption_at_589_nm_per_μm": 0, "efficiency_of_an_ideal_solar_cell_0.5_μm_thick_by_direct_absorption_percent": 0.0}, "structure": {"cell": {"a": 10.324, "c": 11.508}, "sites": [["Li", "6a", 0, 0, 0.25], ["Ba", "18e", 0.3529, 0, 0.25], ["Nb", "6b", 0, 0, 0], ["O", "36f", 0.0205, 0.1665, 0.3971]], "relaxed_in": "r²SCAN", "starting_structure": "a guess, made by putting other elements into another crystal's structure, and relaxing or resizing it with learned potentials"}, "ground_state": {"method": "r²SCAN", "program": "dft", "energy_above_hull_meV_per_atom": 0, "magnetic_order": "none"}, "notes_on_the_results": {"notes": ["Every transition is moved up by 1.00 eV, which makes the least direct gap 4.57 eV, as in HSE06. That is also its band gap.", "The transition across r²SCAN's least direct gap, at the zone-boundary point k = (0.5, 0.5, 0), is forbidden or nearly so: its Kane energy 2|p|²/m is under 0.01 eV. The first transition at that point whose mean Kane energy is 1 eV or more lies 1.32 eV higher.", "The polarisations' onsets lie close together: their spread, from where one reaches 1 per μm to where all do, is 0.02 eV.", "Up to 12 eV, the mean ε₂, smoothed by 0.1 eV, has peaks of 4.7 at 5.8 eV, 5.2 at 6.5 eV, 4.9 at 9.1 eV and 5.1 at 10.5 eV."]}, "run_times": {"this_property": ["HSE06 single point with band energies (22 atoms, 3×3×3 k-mesh, bands at 4 k-points): 28 s on 16 vCPUs (AMD EPYC).", "r²SCAN single point with independent-particle optics (22 atoms, 54 k-points, 195 bands, k·p interpolation between the k-points): 2.0 min on 4 vCPUs (Intel Xeon).", "r²SCAN single point with independent-particle optics (22 atoms, 54 k-points, 1 k-point for the optics, 81 empty bands): 39 s on 4 vCPUs (Intel Xeon).", "Together these used 18 vCPU-minutes."]}}